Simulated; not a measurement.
{"formula": "Cu9Ag", "space_group": "Pmmm", "property": "electric field gradients and quadrupole couplings", "method": {"name": "r²SCAN", "program": "dft", "known_error": "In our tests on 74 crystals, 83 quadrupole couplings of various elements lay typically 10% from the measured ones, and within 25% four times in five, though small ones can be far off."}, "caution": "Some of these results are doubtful; see the notes after them.", "structure": {"cell": {"a": 2.611, "b": 3.498, "c": 13.209}, "sites": [["Cu", "1a", 0, 0, 0], ["Cu", "2q", 0, 0, 0.1916], ["Cu", "2q", 0, 0, 0.3819], ["Cu", "2t", 0.5, 0.5, 0.0959], ["Cu", "2t", 0.5, 0.5, 0.2883], ["Ag", "1h", 0.5, 0.5, 0.5]], "relaxed_in": "r²SCAN", "starting_structure": "a calculated one from the Open Quantum Materials Database"}, "values": {"sites": null}, "ground_state": {"method": "r²SCAN", "program": "dft", "energy_above_hull_meV_per_atom": 42, "magnetic_order": "none"}, "notes_on_the_results": {"notes": ["The gradients are for atoms at rest. Vzz is the tensor's principal value of largest size, in 10²¹ V/m², and η its asymmetry. C_Q is the size of eQVzz/h, for ⁶³Cu, which has spin 3/2 and Q = −220 mb (Stone, IAEA, INDC(NDS)-0833, 2021). A site's number counts its element's sites in the structure's order. None is given as a value, since a gradient at Cu didn't settle.", "The gradient at Cu1 didn't settle, since its Vzz of about −0.13 changes by 0.12 on a coarser mesh of k-points.", "At Cu2, Vzz = −0.30 along c (towards a neighbouring Cu) and η = 0.35, so ⁶³Cu has C_Q = 1.58 MHz and its NQR line at 0.803 MHz. A coarser mesh of k-points changes it by 5%.", "At Cu3, Vzz = +0.142 along c (towards a neighbouring Cu) and η = 0.66, so ⁶³Cu has C_Q = 0.755 MHz and its NQR line at 0.404 MHz. A coarser mesh of k-points changes it by 6%.", "The gradient at Cu4 didn't settle, since its Vzz of about −0.06 changes by 0.07 on a coarser mesh of k-points.", "At Cu5, Vzz = −0.35 along b and η = 0.86, so ⁶³Cu has C_Q = 1.85 MHz and its NQR line at 1.03 MHz.", "By Löwdin's projections, Cu2's d orbitals hold 9.80 electrons, and dxy + dx²−y² − (dxz + dyz)/2 − dz² is 0.00, with z along the axis of Vzz; Cu3's d orbitals hold 9.82 electrons, and dxy + dx²−y² − (dxz + dyz)/2 − dz² is 0.00, with z along the axis of Vzz; Cu5's d orbitals hold 9.81 electrons, and dxy + dx²−y² − (dxz + dyz)/2 − dz² is 0.00, with z along the axis of Vzz. These counts move charge from anions to cations, so they compare only between sites with like neighbours, and to about 0.03 electron. A positive imbalance makes Vzz more positive, but uneven p orbitals, which aren't counted, often outweigh it.", "Vzz at other sites: Ag +2.53.", "At another element's site that isn't called unsure, a coarser mesh of k-points may change the gradient by up to a quarter, or by 0.04 × 10²¹ V/m² where it is small."]}, "run_times": {"this_property": ["r²SCAN single point with electric field gradients, 2 runs (10 atoms): 14 s (1,560 k-points) and 39 s (3,380 k-points) on 16 vCPUs.", "r²SCAN single point (10 atoms, 720 k-points): 48 s on 4 vCPUs (AMD EPYC).", "Together these used 17 vCPU-minutes."]}}